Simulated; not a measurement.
{"formula": "Cu3SbF12", "space_group": "Im-3m", "property": "electric field gradients and quadrupole couplings", "method": {"name": "r²SCAN", "program": "dft", "known_error": "In our tests on 74 crystals, none a known magnet or with a U, 83 quadrupole couplings lay typically 10% from the measured ones, but small ones can be far off, and in four salts with nearly degenerate d orbitals Fe's Mössbauer splittings were mostly 1.6 to 3 times too large."}, "notes": ["The gradients are for atoms at rest. Vzz is the tensor's principal value of largest size. A coupling is the size of eQVzz/h, for the isotope's tabulated quadrupole moment Q (Stone, IAEA, INDC(NDS)-0833, 2021). A site's number counts its element's sites in the structure's order.", "Spin–orbit coupling is left out, which can move the gradients at and beside Sb. In our tests it moved some heavy elements' by next to nothing, and Bi's in Bi₂Se₃ by over half.", "The gradients are those of the magnetic state, whose order, uneven filling of the orbitals or slight distortion can give a site a gradient or an asymmetry that the structure's symmetry forbids. Where it makes a site's atoms differ, the largest is given. An NQR line leaves out the hyperfine field of that order, which would split it.", "The remaining notes are on the crystal's structure and ground state.", "Without a U, r²SCAN can turn an insulating oxide or halide with moments into a metal.", "r²SCAN can give a metal moments that are too large, or that the real one lacks, and can choose the wrong order."], "caution": "Some of these results are doubtful; see the notes after them.", "values": {"sites": {"Cu": {"Vzz_1e21_V_per_m2": -13.4, "asymmetry": 0.0, "Vzz_axis": "along ⟨100⟩ (towards a neighbouring F)", "isotope": "63Cu", "quadrupole_coupling_size_MHz": 71.5, "highest_NQR_line_MHz": 35.8}, "Sb": {"Vzz_1e21_V_per_m2": 0.0}, "F1": {"Vzz_1e21_V_per_m2": 21.2, "asymmetry": 0.0}, "F2": {"Vzz_1e21_V_per_m2": 19.0, "asymmetry": 0.0}}}, "structure": {"cell": {"a": 7.748}, "sites": [["Cu", "6b", 0, 0.5, 0.5], ["Sb", "2a", 0, 0, 0], ["F", "12d", 0.25, 0, 0.5], ["F", "12e", 0.242, 0, 0]], "relaxed_in": "r²SCAN", "starting_structure": "a calculated one from the Materials Project"}, "ground_state": {"method": "r²SCAN", "program": "dft", "energy_above_hull_meV_per_atom": 71, "magnetic_order": "antiferromagnetic"}, "notes_on_the_results": {"notes": ["Among the atoms of Cu, Vzz lies along 3 different directions.", "By Löwdin's projections, Cu's d orbitals hold 8.99 electrons, and dxy + dx²−y² − (dxz + dyz)/2 − dz² is −0.41, with z along the axis of Vzz. These counts move charge from anions to cations, so they compare only between sites with like neighbours, and to about 0.03 electron. A positive imbalance makes Vzz more positive, but uneven p orbitals, which aren't counted, often outweigh it.", "At F1 and F2, a coarser mesh of k-points may change the gradient by up to a quarter, or by 0.04 × 10²¹ V/m² where it is small.", "The remaining notes are on the crystal's structure and ground state.", "The ground state's Fermi level lies about 0.2 eV below a gap of about 0.6 eV, with 2 holes between them for every 32 atoms."]}, "run_times": {"this_property": ["r²SCAN single point with electric field gradients, 2 runs (32 atoms, spin-polarised): 26 s (108 k-points) and 38 s (256 k-points) on 16 vCPUs (AMD EPYC).", "r²SCAN single point (32 atoms, 500 k-points, spin-polarised): 65 s on 16 vCPUs (AMD EPYC).", "Together these used 34 vCPU-minutes."]}}